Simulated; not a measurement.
{"formula": "YNi3ZnB", "space_group": "P6/mmm", "property": "optical response and colour of a metal", "method": {"name": "r²SCAN", "program": "dft", "known_error": "In our tests on 21 metals, its reflectance near 633 nm missed the measured one by 4 percentage points in the median, but by 19 to 28 in copper, TiN and AuAl₂, and in an earlier test by 38 in VN."}, "notes": ["The spectrum is that of independent particles, without local fields or spin–orbit coupling. The free electrons' damping isn't calculated, but taken as 0.1 eV. The transitions between bands are smeared by 0.1 eV, and their lifetimes, which would smooth peaks and dips, are left out.", "A reflectance is a flat surface's at normal incidence, and the colour is that of its mirror reflection in daylight. They and ε are means over polarisations. The film is free-standing and has that mean ε, and the sunlight is AM1.5G. The sphere is far smaller than the wavelength, and a value for a range is a mean over photon energy. The dip is the lowest clear local minimum from 390 to 750 nm, and its place is only rough.", "The lowest plasmon is taken as the first energy at which ε₁ rises through zero with an ε₂ under 2, or under 5 if that zero is sharp. The strongest peak of energy loss can lie far higher. Over 8 eV ε₁ often grazes zero, so the plasmon can be many eV wide, and another zero could have counted. Its energy hasn't been tested against measurement."], "structure": {"cell": {"a": 5.1, "c": 6.774}, "sites": [["Y", "1a", 0, 0, 0], ["Y", "1b", 0, 0, 0.5], ["Ni", "6i", 0.5, 0, 0.2979], ["Zn", "2c", "1/3", "2/3", 0], ["B", "2d", "1/3", "2/3", 0.5]], "relaxed_in": "r²SCAN", "starting_structure": "a calculated one, made by putting other elements into a structure from the Materials Project or the Crystallography Open Database and relaxing it with the learned potential PET-OMat"}, "values": {"unscreened_plasma_energy_of_free_electrons_eV": 3.78, "least_unscreened_plasma_energy_over_polarisations_eV": 3.18, "polarisation_of_plasmon_and_onset": "along c", "lowest_plasmon_eV": 13.89, "interband_onset_eV": null, "reflectance_percent": {"450 nm": 40, "550 nm": 52, "633 nm": 61, "650 nm": 61}, "permittivity_at_633_nm": {"ε1": -8.0, "ε2": 15}, "dip_in_reflectance": {"wavelength_nm": 440, "reflectance_percent": 40}, "interband_ε2": {"0.5 eV": 51, "0.75 eV": 60, "1 eV": 33, "1.25 eV": 31, "1.5 eV": 22, "2 eV": 14, "3 eV": 11, "5 eV": 6.4}, "plasmonic_quality_−ε1/ε2_at_633_nm": 0.52, "colour_CIELAB": {"L*": 78, "a*": 4, "b*": 13, "C*": 14}, "sunlight_absorbed_by_an_opaque_piece_percent": 41, "daylight_through_a_10_nm_film_percent": 37, "width_of_hyperbolic_range_eV": 0.0, "absorption_of_a_small_sphere_in_water_um2_per_um3": {"400 to 700 nm": 20, "700 to 1350 nm": 5.3}, "mean_interband_ε2_from_800_to_2500_nm": 38}, "ground_state": {"method": "r²SCAN", "program": "dft", "energy_above_hull_meV_per_atom": 0, "magnetic_order": "none"}, "notes_on_the_results": {"notes": ["The free electrons' plasma energy is 3.78 eV (3.2 across c and 4.8 along c). The plasmon is given for light polarised along c, where the crystal conducts best. That polarisation's ε₁ first rises through zero at 0.60 eV, but with an ε₂ of 52 that is too damped to count as a plasmon. The lowest zero that is sharp, or has little loss, is the plasmon at 13.89 eV.", "Up to 8 eV, the mean ε₂ of the transitions between bands has a local peak of 12 at 3.2 eV. For light polarised along c, the ε₂ of the transitions between bands is already over 1 at 0.3 eV, the lowest energy that is looked at, so no onset is given. A clear window, in which it stays under 1 just above the plasmon, is looked for only where the plasmon lies under 5 eV.", "At 633 nm, by axis, ε is −4.4 + 14i across c and −15 + 18i along c. Depending on the polarisation, it reflects 55% across c and 71% along c, a contrast of 16 points.", "The absorption of a small sphere of it in water has no strong, clear peak between 0.5 and 5 eV, but rises to 66 μm² per μm³ by 5 eV. The sphere's plasmon needs ε₁ near −3.5 and a small ε₂.", "From 2.36 eV to 3.72 eV, ε₁ is negative for one polarisation and positive for another, and that is the widest of several such stretches. But to count as hyperbolic it has to be larger in size than ε₂ in both, and no such range is 0.05 eV wide. Within that stretch it comes nearest at 2.65 eV, where ε is 3.4 + 9.4i across c and −3.4 + 8.9i along c."]}, "run_times": {"this_property": ["r²SCAN single point with independent-particle optics (12 atoms, 567 k-points, 172 bands, k·p interpolation between the k-points): 2.1 min on 4 vCPUs (AMD EPYC)."]}}